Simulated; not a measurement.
{"formula": "C11H19NO4", "space_group": "P1", "property": "Bader charges", "method": {"name": "r²SCAN+rVV10, with Bader's analysis of the density", "program": "our DFT code", "known_error": "In our tests on over 100 crystals, our DFT code's and VASP's mean charges of an element differed by 0.01 e in the median, and by about 0.3 e at most, in perchlorates, where our DFT code's match a calculation with all the electrons."}, "notes": ["Sites are numbered by element in the order of the structure's list, and are given only where an element's atoms differ by 0.05 e or more.", "A Bader charge is not an oxidation state: in a salt it's usually smaller, and in an alloy it also counts how the atoms share the space.", "Our own script averages the atoms' charges, and gives any maximum of the density on a bond between two like atoms of a non-metal or metalloid to those atoms.", "The remaining notes are on the crystal's structure and ground state.", "In a crystal of molecules, the gap in r²SCAN+rVV10 was typically 35 to 45% narrower than by G₀W₀ in our tests."], "structure": {"cell": {"a": 5.721, "b": 6.582, "c": 8.276, "alpha": 70.68, "beta": 76.67, "gamma": 84.23}, "sites": [["C", "1a", 0, 0, 0], ["C", "1a", 0.0357, 0.0857, 0.6896], ["C", "1a", 0.0961, 0.2884, 0.1036], ["C", "1a", 0.1862, 0.053, 0.8271], ["C", "1a", 0.248, 0.6389, 0.4091], ["C", "1a", 0.5156, 0.6085, 0.4057], ["C", "1a", 0.6037, 0.3791, 0.4193], ["C", "1a", 0.5743, 0.6797, 0.5484], ["C", "1a", 0.6574, 0.7547, 0.0862], ["C", "1a", 0.8566, 0.9057, 0.779], ["C", "1a", 0.9024, 0.2009, 0.0512], ["H", "1a", 0.0726, 0.8872, 0.1077], ["H", "1a", 0.1386, 0.0786, 0.563], ["H", "1a", 0.153, 0.5543, 0.5419], ["H", "1a", 0.1952, 0.5706, 0.32], ["H", "1a", 0.2902, 0.1927, 0.8077], ["H", "1a", 0.1951, 0.8093, 0.3772], ["H", "1a", 0.3101, 0.9152, 0.8283], ["H", "1a", 0.2926, 0.5333, 0.0374], ["H", "1a", 0.5326, 0.2733, 0.5511], ["H", "1a", 0.4807, 0.5818, 0.6774], ["H", "1a", 0.5408, 0.3239, 0.3268], ["H", "1a", 0.5173, 0.8479, 0.5298], ["H", "1a", 0.6902, 0.9374, 0.7314], ["H", "1a", 0.7995, 0.367, 0.3966], ["H", "1a", 0.767, 0.6657, 0.5434], ["H", "1a", 0.7526, 0.1541, 0.1635], ["H", "1a", 0.8372, 0.3234, 0.9444], ["H", "1a", 0.9345, 0.7516, 0.7656], ["H", "1a", 0.9398, 0.2415, 0.6674], ["O", "1a", 0.1563, 0.4884, 0.0024], ["O", "1a", 0.1935, 0.1863, 0.2231], ["O", "1a", 0.534, 0.6383, 0.0511], ["O", "1a", 0.6568, 0.7591, 0.2465], ["N", "1a", 0.8118, 0.8964, 0.9627]], "relaxed_in": "r²SCAN+rVV10", "starting_structure": "a measured one from the Crystallography Open Database"}, "values": {"mean_charges_e": {"C": 0.45, "H": 0.06, "O": -1.23, "N": -1.24}, "charges_of_unlike_sites_e": {"C1": 0.38, "C2": 0.01, "C3": 1.64, "C4": 0.0, "C5": -0.03, "C6": 0.45, "C7": -0.03, "C8": -0.01, "C9": 2.16, "C10": 0.36, "C11": 0.0, "H1": 0.06, "H2": 0.05, "H3": 0.0, "H4": 0.03, "H5": 0.01, "H6": 0.06, "H7": 0.03, "H8": 0.66, "H9": 0.01, "H10": 0.02, "H11": 0.06, "H12": 0.02, "H13": 0.03, "H14": 0.02, "H15": 0.02, "H16": 0.08, "H17": 0.04, "H18": 0.03, "H19": 0.0, "O1": -1.23, "O2": -1.25, "O3": -1.29, "O4": -1.15}, "mean_basin_volumes_Å3": {"C": 7.6, "H": 6.3, "O": 16.6, "N": 11.1}}, "ground_state": {"method": "r²SCAN+rVV10", "program": "our DFT code", "energy_above_hull_meV_per_atom": 112, "magnetic_order": "none"}, "notes_on_the_results": {"notes": ["The remaining notes are on the crystal's structure and ground state.", "Its volume ends 10% smaller than in the measured structure from which it began. The calculation leaves out thermal and zero-point expansion."]}, "run_times": {"this_property": ["Our DFT code, r²SCAN+rVV10 single point with Bader charges (35 atoms, 144 k-points): 29 s on 16 vCPUs (AMD EPYC)."]}}